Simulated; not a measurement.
{"formula": "CaSn(BO3)2", "space_group": "R-3", "property": "point defect", "of": {"defect": "Be on B's site"}, "method": {"name": "r²SCAN supercell at one k-point, searched from several starting structures in PBEsol, corrected for its size, and set against HSE06's band edges", "program": "VASP 6.6.1, with our DFT code for the band edges and the permittivity, and pydefect 0.10.1 for the correction", "known_error": "Twenty-four acceptors' levels were 0.26 eV from measured ones on average, and mostly too deep, and localised holes were up to 0.8 eV too deep; formation energies were 0.5 eV off for Schottky and Frenkel pairs, nearly all in halides, and a like calculation of neutral oxygen vacancies was 0.8 eV off."}, "notes": ["Charges from +3 to −1 were calculated, in a supercell of 80 atoms whose images lie 9.7 Å apart. There, at one mean-value k-point, away from Γ, VASP relaxed 15 defect structures with PBEsol, and then, with r²SCAN, the best at each charge that the defect held. A relaxation stops, often at its first step in the second functional, once it is predicted to gain under 4 meV more in the first or 8 meV in the second, and that gain is counted. One that runs out of steps may have up to 50 meV left. The size correction (after Kumagai and Oba) uses a static permittivity of 7.6 to 9.0 by axis.", "The remaining notes are on the crystal's structure and ground state.", "The gap in r²SCAN is typically 20 to 30% too narrow, by our tests."], "caution": "Some of these results are doubtful; see the notes after them.", "structure": {"cell": {"a": 4.868, "c": 16.104}, "sites": [["Ca", "3a", 0, 0, 0], ["Sn", "3b", 0, 0, 0.5], ["B", "6c", 0, 0, 0.2396], ["O", "18f", 0.0292, 0.7331, 0.2419]], "relaxed_in": "r²SCAN", "starting_structure": "a measured one from the Crystallography Open Database"}, "values": {"host_band_gap_eV": 5.88, "stable_charges": null, "transition_levels": [{"charges": "+2/+1", "above_valence_band_eV": null, "below_conduction_band_eV": null}, {"charges": "+1/0", "above_valence_band_eV": null, "below_conduction_band_eV": null}, {"charges": "0/-1", "above_valence_band_eV": 1.95, "below_conduction_band_eV": 3.93, "kind": "hole localised at the defect"}], "formation_energy_with_fermi_level_at_valence_band_top_eV": {"+2": 1.05, "+1": null, "0": 2.0, "-1": 3.95}, "formation_energy_with_fermi_level_in_mid_gap_eV": 1.01, "growth_for_these_energies": {"favours_the_defect": "most", "chemical_potentials_from_elements_at_0_K_eV": {"Be": -4.86, "B": -5.23}, "in_equilibrium_with": ["O₂ gas at 1000 K and 1 bar", "solid SnO₂ from the Materials Project", "solid BeO from the Materials Project", "solid Ca₃(BO₃)₂ from the Materials Project"]}, "unpaired_electrons": {"+2": 1, "+1": 0, "0": 1, "-1": 0}, "capture_of_a_carrier": {"charge_before": 0, "captures": "electron", "zero_phonon_line_eV": 3.93, "relaxation_energy_eV": 1.25, "mean_phonon_energy_meV": 72, "huang_rhys_factor": 17.4, "classical_barrier_to_nonradiative_capture_eV": 1.43, "emission_peak_if_radiative_eV": 2.68, "emission_width_at_300_K_eV": 0.75}}, "ground_state": {"method": "r²SCAN", "program": "our DFT code", "energy_above_hull_meV_per_atom": 0, "magnetic_order": "none"}, "notes_on_the_results": {"notes": ["Aligned by the mean electrostatic potential, HSE06's valence-band top lies 0.85 eV below r²SCAN's, and its conduction-band bottom 0.27 eV above r²SCAN's, whose gap is 4.75 eV with the supercell's settings. These values leave out spin–orbit coupling, which hardly changes the ground state's gap. Unless it is said below, a deep level stays put while those edges move, so its depth changes by that edge's shift.", "The charges' crossing (+2/−1) lies 0.97 eV above the valence-band top. At the level (0/−1) the hole is localised on a single O (one with 1 Be, 1 Ca and 1 Sn neighbours). Its energy is taken from the orbital that it empties, in the distorted cell with that orbital filled, since r²SCAN would spread it out, and moves with the valence-band top from r²SCAN to HSE06.", "At a charge of −1, it has 3 O at 1.52 Å, where B had 3 O at 1.38 Å. At a charge of +2, with one unpaired electron and 74% of the atoms' spin on two O, it has 4 O at 1.53 to 1.68 Å, where B had 3 O at 1.38 Å (of which 1 O is now 2.35 Å away), and lies 1.3 Å off the site, and one O atom has moved 1.2 Å off its site, and two O have formed a bond of 1.35 Å. At a charge of 0 the defect has the localised hole. 80% of its orbital is on one O. The O's bond to Be, of 1.52 Å, lengthens by 0.07 Å, its bond to Sn, of 1.98 Å, lengthens by 0.13 Å, and its bond to Ca, of 2.25 Å, lengthens by 0.19 Å.", "At a charge of +1 it or the atoms near it can rearrange, but the best such structure that was found misses being stable by 0.53 eV where it comes nearest: it has 4 O at 1.48 to 1.75 Å, where B had 3 O at 1.38 Å, and lies 0.8 Å off the site, and two O have formed a bond of 1.53 Å.", "At a charge of 0 the defect can capture an electron from the conduction-band bottom, which frees 3.93 eV. The atoms then move, by 2.4 amu^½ Å in mass-weighted distance, and give 1.25 eV to phonons, so the emission peaks at 2.68 eV. Of that relaxation, 0.42 eV is the correction for the cell's size, mostly for the ions' polarisation beyond it. The motion and its forces are only those within the cell. By the forces that set off that motion, the phonons' mean energy is 72 meV, and so the Huang–Rhys factor is 17. That makes the band 0.71 eV wide at half its height in the cold, and 0.75 eV at 300 K. The two states' parabolas cross 1.4 eV up, which is the classical barrier to capture without light. Any error in HSE06's gap passes into these energies. Stiff modes rule the phonons' mean energy, so the Huang–Rhys factor is a lower bound. The electron is taken from its band's edge, though by this method it first traps itself in this crystal, by 0.70 eV, which would lower the zero-phonon line by as much. In our tests in GaN, this method's emission peaks were 0.15 to 0.9 eV too low.", "The closed shell at a charge of +1 came out unstable beside a stable open one, from whose structure it wasn't started. So a lower form or spin of it may have been missed, and its energy and levels aren't settled. By this method a hole also traps itself in the perfect crystal, by 0.75 eV, so no more than the rest of its depth binds it to the defect.", "These numbers aren't settled, and are only for information. The charges that came out stable are +2, 0 and −1. With the Fermi level at the valence-band top, the formation energy came out at 2.05 eV at a charge of +1. Counted from the valence-band top, the runs put the level (+2/0) at 0.47 eV.", "O₂ is taken as no richer than at 1000 K and 1 bar, and all else is at 0 K. With the Fermi level less than 1.93 eV below the conduction-band bottom its energy is below zero, so it would form until it had pushed the Fermi level back.", "Only the nearest neighbours are listed, so longer bonds may be left out. HSE06 often makes so wide a gap too narrow, by a few tenths of an eV or, in the widest, by over 2 eV, so levels may lie further from one edge or both than is given, and one just inside the true gap may be missed. The edges' error also passes into the formation energies of charged states, and of those with a shallow or localised carrier."]}, "run_times": {"this_property": ["Our DFT code, r²SCAN single point (10 atoms, 98 k-points): 6 s on 4 vCPUs (AMD EPYC).", "Our DFT code, HSE06 single point (10 atoms, 4×4×4 k-mesh): 11 s on 16 vCPUs (AMD EPYC).", "Our DFT code, r²SCAN single point with band energies (10 atoms, 196 k-points, bands at 4 k-points): 8 s on 4 vCPUs (AMD EPYC).", "Our DFT code, r²SCAN DFPT Γ-point phonons, permittivity and Born charges with their ground state (10 atoms, 98 k-points, further k-points of its own for the field's response): 12 s on 16 vCPUs (AMD EPYC).", "pydefect, finite-size charge corrections, 21 runs: 2 to 5 s each on 4 vCPUs (Intel Xeon), summing to 59 s.", "Its runs, timed or not, include those on the perfect crystal, and any on an element, but not those behind its hull of competing phases."]}}